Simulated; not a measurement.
{"formula": "Sc4As3Te", "space_group": "Cmmm", "property": "Raman spectrum", "method": {"name": "harmonic modes at Γ, from force constants by perturbation theory in r²SCAN", "program": "The DFT code, with our own scripts for the modes and their symmetries", "known_error": "In our tests on 8 metals, half of 23 measured Raman lines were met within 2.1%, but three were 13 to 15% off."}, "notes": ["Only a few kinds of bond are examined in naming a mode's motion, so it may also stretch others.", "The lines' areas aren't calculated.", "The k-points can move a metal's low modes far: in our tests a denser mesh raised one by half in one metal, and made a large imaginary one real in another.", "The values leave out spin–orbit coupling."], "caution": "Some of these results are doubtful; see the notes after them.", "structure": {"cell": {"a": 7.914, "b": 11.142, "c": 3.931}, "sites": [["Sc", "4g", 0.2698, 0, 0], ["Sc", "4j", 0, 0.2591, 0.5], ["As", "2c", 0.5, 0, 0.5], ["As", "4e", 0.25, 0.25, 0], ["Te", "2d", 0, 0, 0.5]], "relaxed_in": "r²SCAN", "starting_structure": "a calculated one from the Alexandria database"}, "values": {"lines_allowed_by_symmetry": 6, "strongest_line_cm-1": null, "strongest_line_percent_of_area": null, "strongest_line_efficiency_1e-9_per_cm_per_sr": null, "total_efficiency_1e-9_per_cm_per_sr": null, "lines": [{"frequency_cm-1": 146, "symmetry": "B1g", "kinetic_energy_and_motion": "Sc 100%; stretches Sc–As"}, {"frequency_cm-1": 153, "symmetry": "B3g", "kinetic_energy_and_motion": "Sc 100%; stretches Sc–As"}, {"frequency_cm-1": 204, "symmetry": "B2g", "kinetic_energy_and_motion": "Sc 100%"}, {"frequency_cm-1": 209, "symmetry": "Ag", "kinetic_energy_and_motion": "Sc 100%"}, {"frequency_cm-1": 249, "symmetry": "B1g", "kinetic_energy_and_motion": "Sc 100%; stretches Sc–As"}, {"frequency_cm-1": 280, "symmetry": "Ag", "kinetic_energy_and_motion": "Sc 100%"}], "optical_modes_by_where_symmetry_allows_them": {"Raman": "2Ag + 2B1g + B2g + B3g", "infrared": "4B1u + 5B2u + 5B3u", "neither Raman nor infrared": "Au"}}, "ground_state": {"method": "r²SCAN", "program": "dft", "energy_above_hull_meV_per_atom": 36, "magnetic_order": "none"}, "notes_on_the_results": {"notes": ["In r²SCAN the crystal has no gap, so any laser would be in resonance.", "A separate calculation of its harmonic spectrum, by frozen waves, found no imaginary mode at its own wavevectors.", "The remaining notes are on the crystal's structure and ground state.", "Another structure of this formula, one built by analogy with a form of Sc₄P₃Te, in space group P6_3/mmc, lies 35 meV per atom below the crystal."]}, "run_times": {"this_property": ["r²SCAN DFPT Γ-point phonons with their ground state (8 atoms, 540 k-points): 26 min on 16 vCPUs (Intel Xeon)."]}}